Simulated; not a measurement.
{"film": "amorphous TeO₂", "guest": "Sn", "method": "Plane-wave PAW DFT in our DFT code, at Γ, in fixed periodic cells with one added atom of the guest. Many starts were proposed by a learned potential, and r²SCAN found every structure here, with a cutoff of 330 eV, coarse grids and a held total spin. Energies are single points at those structures, with a free spin and the program's search for lower electronic states, in r²SCAN, r²SCAN+rVV10 and PBEsol at 570 eV, and in HSE06 and DD-PBE0 at 510 eV. (The cutoffs are smooth, and the program's warnings quote their upper ends, 10% higher.) Another method may prefer another site, spin or path than r²SCAN's. DD-PBE0 is PBE0 with 1/ε∞ of exact exchange, here 0.22. A full shell with a wide gap was tested for a magnetic state only in r²SCAN. There is no spin–orbit coupling, and no thermal or zero-point term. A cell's highest filled and lowest empty Kohn–Sham levels are given where they lie at the guest, shifted for its images, which can put them outside the gap.", "cells": "The film is modelled by 6 periodic cells, with no surface, which were chosen from 8 for a low energy and a wide gap. First the learned potential PET-MAD-S 1.6 quenched them from the melt at a median rate of about 50 K/ps, with springs to keep hot anions from pairing. r²SCAN, in an earlier build of our DFT code, then aged each by keeping whichever of over 100 local disturbances lowered it, and r²SCAN+rVV10 relaxed it to zero stress. This record uses 2 of them.", "check_against_measurements": "We found no measured energy of solution or charge level to check these against. Ten ions' bonds in silica, two silicate glasses and As₂Se₃ were a mean of 3.7% from those in X-ray absorption, and mostly too long, which missed our mark of 3%. The measured ions have compensating charges nearby, which these lack, and six are in a glass of another composition.", "known_errors": "Cells scatter by a median 0.14 eV, and in 10 trials another seed's first search moved the stablest energy by a mean of 0.15 eV (each about 6% of a typical one), and at worst by 0.65 eV. In cells four times as large, 9 energies at charge +1 moved by a mean of 0.02 eV (about 1%), 16 at +2 by 0.10 eV (2%), and 10 at higher charges by 0.25 eV (5%), and at worst by 0.53 eV. About a tenth of charged sites have a potential that is centred away from the guest, and can be further off. VASP's r²SCAN, at the same structures, differed from 21 energies of solution by a mean of 0.04 eV (1.5%). A search twice as hard found a site over 0.1 eV lower for 16 of 81 charges, and ended that much higher for 3. Real films have rarer and deeper sites, and other defects, than a few small cells do, and their density may differ.", "film_alone": {"atoms_in_a_cell": {"O": 68, "Te": 34}, "density_g_per_cm3": 5.61, "r²SCAN_permittivity_at_Γ_as_a_median_of_three_cells": {"static": 24.56, "optical": 4.49}, "gap_at_Γ_eV": {"r²SCAN": 3.12, "r²SCAN+rVV10": 3.09, "PBEsol": 2.74, "HSE06": 3.91, "DD-PBE0": 4.42}}, "definitions": "An energy of solution is that of moving one atom from its own crystal (white (β) Sn, relaxed in each semilocal method on a dense mesh), or from the vacuum, to the lowest site found in a cell. Any electrons go to or from the middle of that method's gap. A real contact sets another Fermi level, and each eV higher adds the charge × 1 eV, so a negative energy needn't mean that the metal dissolves. A charge is the whole cell's, and needn't be the guest's oxidation state. Its images are corrected by Kumagai and Oba's scheme. Charges from 0 to +4 were tried. A learned potential relaxed over 100 starts in a cell, in its voids and its bonds, and at each charge r²SCAN relaxed the lowest few and some others. In cell 1 r²SCAN also started from low sites found there for Ru, Rh and Co. In cell 2 r²SCAN also started from low sites found there for Ni, Ir and Rh. The guest replaces no atom, so a slow reaction with the film could end lower. A charge has values only if r²SCAN leaves no loose electron, hole or spin in the film in at least half of the cells, though the film's own bonds may take up or give a pair of electrons. A level under 0 or over the gap lies in a band. Two of the film's atoms count as bonded up to 0.33 Å over their covalent radii's sum, unless both are Si, Ge, B or P and they share two or more N, O or C neighbours. A bond is listed as broken or made only if their distance also changes by over 0.5 Å, and a metal's contacts with metals, Si or Ge aren't listed.", "stablest_charge_at_mid-gap": {"r²SCAN": "+2", "r²SCAN+rVV10": "+2", "PBEsol": "+2", "HSE06": "+4", "DD-PBE0": "+4"}, "its_mean_energy_of_solution_eV": {"from_its_crystal": {"r²SCAN": -0.87, "r²SCAN+rVV10": -1.11, "PBEsol": -0.96}, "from_the_free_atom": {"r²SCAN": -4.0, "r²SCAN+rVV10": -4.5, "PBEsol": -4.52, "HSE06": -4.01, "DD-PBE0": -3.92}}, "references'_moments_μB": {"the_free_atom": 2.0}, "mean_charge_levels_over_the_valence_edge_eV": {"r²SCAN": {"+4/+2": 1.48, "+2/0": 1.68}, "r²SCAN+rVV10": {"+4/+2": 1.47, "+2/0": 1.66}, "PBEsol": {"+4/+2": 1.23, "+2/0": 1.62}, "HSE06": {"+4/+2": 2.0, "+2/0": 2.25}, "DD-PBE0": {"+4/+2": 2.22, "+2/0": 2.49}}, "methods_agree_on": {"the_stablest_charge": false, "the_sign_from_its_crystal": true, "the_sign_from_the_free_atom": true}, "by_charge": {"0": {"mean_from_its_crystal_eV": {"r²SCAN": -0.63, "r²SCAN+rVV10": -0.88, "PBEsol": -0.46}, "mean_from_the_free_atom_eV": {"r²SCAN": -3.76, "r²SCAN+rVV10": -4.26, "PBEsol": -4.03, "HSE06": -3.33, "DD-PBE0": -3.32}, "r²SCAN_lowest_sites": {"cell 1": {"from_its_crystal_eV": -0.95, "film's_bonds_changed": {"broken": {"Te–O": 30}, "made": {"Te–O": 27}}, "neighbours_Å": "O 2.01, O 2.16, O 2.17, O 2.19, O 2.22, O 2.28, Te 2.78", "guest's_Bader_charge_e": 2.26, "cell's_moment_μB": 0, "highest_filled_level": {"over_the_film's_valence_edge_eV": 0.85, "share_on_the_guest": 0.01}, "atoms_within_3.6_Å_of_the_guest_xyz": "O 0.96 0.31 1.74; O -1.19 1.80 0.17; O 1.91 -0.88 -0.54; O 1.37 1.58 -0.67; O -1.73 -0.36 1.35; O 0.01 -2.23 0.48; Te -1.42 -1.30 -2.01; Te 3.02 0.69 -0.62; Te -2.59 1.32 1.44; Te 0.08 -0.12 3.39; O -0.06 -0.65 -3.34; Te 1.76 -2.99 0.42"}, "cell 2": {"from_its_crystal_eV": -0.32, "film's_bonds_changed": {"broken": {"Te–O": 4}}, "neighbours_Å": "O 1.99, O 2.03, O 2.09, O 2.16, O 2.26, Te 2.72", "guest's_Bader_charge_e": 2.26, "cell's_moment_μB": 0, "highest_filled_level": {"over_the_film's_valence_edge_eV": 0.5, "share_on_the_guest": 0.01}, "atoms_within_3.6_Å_of_the_guest_xyz": "O 0.00 0.29 -1.97; O -1.98 0.41 0.13; O -0.09 -2.09 0.00; O 0.31 2.13 0.00; O 2.15 -0.29 -0.64; Te 0.71 0.34 2.60; Te 1.81 -0.21 -2.55; O -1.44 -1.56 2.31; O 2.27 1.32 1.77; Te 0.07 -2.93 1.70; O 0.92 -1.88 -2.83"}}}, "+2": {"mean_from_its_crystal_eV": {"r²SCAN": -0.87, "r²SCAN+rVV10": -1.11, "PBEsol": -0.96}, "mean_from_the_free_atom_eV": {"r²SCAN": -4.0, "r²SCAN+rVV10": -4.5, "PBEsol": -4.52, "HSE06": -3.92, "DD-PBE0": -3.89}, "r²SCAN_lowest_sites": {"cell 1": {"from_its_crystal_eV": -0.94, "charge_correction_in_that_eV": 0.17, "film's_bonds_changed": {"broken": {"Te–O": 27}, "made": {"Te–O": 25}}, "neighbours_Å": "O 2.00, O 2.12, O 2.16, O 2.17, O 2.23, O 2.28, Te 2.82", "guest's_Bader_charge_e": 2.28, "cell's_moment_μB": 0, "highest_filled_level": {"over_the_film's_valence_edge_eV": 0.28, "share_on_the_guest": 0.09}, "atoms_within_3.6_Å_of_the_guest_xyz": "O 0.98 0.31 1.72; O -1.21 1.74 0.15; O 1.85 -0.94 -0.60; O 1.35 1.53 -0.73; O -1.73 -0.40 1.35; O -0.11 -2.25 0.36; Te -1.57 -1.22 -2.00; Te 3.00 0.65 -0.68; Te -2.64 1.26 1.39; Te 0.09 -0.14 3.35; Te 1.60 -3.06 0.16; O -0.20 -0.85 -3.35"}, "cell 2": {"from_its_crystal_eV": -0.81, "charge_correction_in_that_eV": 0.21, "film's_bonds_changed": {"broken": {"Te–O": 2}, "made": {"Te–O": 1}}, "neighbours_Å": "O 2.20, O 2.22, O 2.30, O 2.34", "guest's_Bader_charge_e": 1.46, "cell's_moment_μB": 0, "highest_filled_level": {"over_the_film's_valence_edge_eV": -0.08, "share_on_the_guest": 0.36}, "atoms_within_3.6_Å_of_the_guest_xyz": "O 2.01 -0.84 -0.31; O -0.06 -2.04 0.87; O 1.56 1.68 0.02; O 0.18 -1.03 -2.09; O 1.10 -0.45 2.60; Te 3.19 0.90 -0.37; O -2.23 2.43 0.81; Te 1.64 -2.17 2.03; Te 1.93 -1.71 -2.34; Te -0.58 2.25 -2.68"}}}, "+4": {"mean_from_its_crystal_eV": {"r²SCAN": -0.71, "r²SCAN+rVV10": -0.94, "PBEsol": -0.68}, "mean_from_the_free_atom_eV": {"r²SCAN": -3.83, "r²SCAN+rVV10": -4.33, "PBEsol": -4.25, "HSE06": -4.01, "DD-PBE0": -3.92}, "r²SCAN_lowest_sites": {"cell 1": {"from_its_crystal_eV": -1.04, "charge_correction_in_that_eV": 0.73, "film's_bonds_changed": {"broken": {"Te–O": 27}, "made": {"Te–O": 23}}, "neighbours_Å": "O 2.02, O 2.05, O 2.06, O 2.06, O 2.07, O 2.17", "guest's_Bader_charge_e": 2.6, "cell's_moment_μB": 0, "atoms_within_3.6_Å_of_the_guest_xyz": "O 1.00 0.00 1.76; O 1.39 -1.38 -0.58; O 1.44 1.39 -0.51; O -0.98 -0.40 -1.77; O -1.21 1.63 0.37; O -1.69 -0.73 1.14; O -0.67 -2.88 -0.28; Te -2.62 0.89 1.48; Te -1.77 -2.12 -1.66; Te 3.18 0.71 -0.13; Te 0.18 -0.47 3.41; Te 1.36 -3.30 -0.17"}, "cell 2": {"from_its_crystal_eV": -0.37, "charge_correction_in_that_eV": 0.84, "film's_bonds_changed": {"broken": {"Te–O": 4}, "made": {"Te–O": 1}}, "neighbours_Å": "O 2.01, O 2.03, O 2.04, O 2.07, O 2.10, O 2.11", "guest's_Bader_charge_e": 2.58, "cell's_moment_μB": 0, "atoms_within_3.6_Å_of_the_guest_xyz": "O 0.12 -2.01 0.01; O 0.60 -0.06 1.94; O -1.97 0.17 0.52; O 1.89 0.24 -0.81; O -0.98 0.44 -1.81; O 0.09 2.08 0.31; Te -2.62 1.41 -0.81; Te 1.94 1.97 -1.59; Te 2.11 -1.15 2.17; Te -0.72 2.46 2.01; Te -0.77 -2.89 -1.43"}}}}, "charges_with_no_value": {"+1": "In r²SCAN much of the spin lies in the film, away from the guest, in most or all of the cells.", "+3": "In r²SCAN much of the spin lies in the film, away from the guest, in most or all of the cells."}, "doubts": ["Some of these results are doubtful; see the notes after them."], "notes_on_the_results": {"doubts": ["At charge +2 in cell 1, the film ends 0.21 eV lower in r²SCAN once the guest is taken out again, and that gain isn't counted."]}, "run_times": ["the guest's starting places, by geometry alone, 2 runs: 6 to 7 s each on 4 vCPUs (AMD EPYC 9755).", "relaxations with a learned potential, and not DFT, 20 runs (103 atoms): 5 to 16 s each on one shared H100.", "relaxations at each charge, in r²SCAN at the searches' cutoff, in our DFT code, 2 runs (103 atoms): 101 to 114 s each on one H100.", "relaxations at each charge, in r²SCAN at the searches' cutoff, in our DFT code, 10 runs (103 atoms): 153 to 1,748 s each on 4 vCPUs (AMD EPYC 9755).", "relaxations of the film with the guest taken out, in r²SCAN at the searches' cutoff, in our DFT code, 6 runs (102 atoms): 428 to 1,415 s each on 4 vCPUs (AMD EPYC 9755).", "single points in r²SCAN, with the search for lower states, in our DFT code, 6 runs (102 atoms): 66 to 337 s each on 8 vCPUs (AMD EPYC 9755).", "single points in r²SCAN, then r²SCAN+rVV10, then PBEsol, with the search for lower states, in our DFT code, 10 runs (102 to 103 atoms): 82 to 335 s each on 8 vCPUs (AMD EPYC, AMD EPYC 9755).", "single points in HSE06, then DD-PBE0, with the search for lower states, in our DFT code, 2 runs (102 atoms): 13 to 18 s each on one H200.", "single points in HSE06, then DD-PBE0, with the search for lower states, in our DFT code, 8 runs (103 atoms): 15 to 51 s each on one H100.", "the free atom in r²SCAN, in our DFT code (1 atoms): 185 s on 8 vCPUs (AMD EPYC).", "the free atom in r²SCAN+rVV10, in our DFT code (1 atoms): 380 s on 8 vCPUs (AMD EPYC).", "the free atom in PBEsol, in our DFT code (1 atoms): 100 s on 8 vCPUs (AMD EPYC).", "the free atom in HSE06, in our DFT code (1 atoms): 107 s on 8 vCPUs (AMD EPYC).", "the free atom in DD-PBE0, in our DFT code (1 atoms): 155 s on 8 vCPUs (Intel Xeon).", "the guest's own crystal, relaxed in r²SCAN, in our DFT code (4 atoms): 27 s on 8 vCPUs (AMD EPYC).", "the guest's own crystal, relaxed in r²SCAN+rVV10, in our DFT code (4 atoms): 42 s on 8 vCPUs (AMD EPYC).", "the guest's own crystal, relaxed in PBEsol, in our DFT code (4 atoms): 17 s on 8 vCPUs (AMD EPYC)."]}